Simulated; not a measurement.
{"formula": "RbNaZn2P2", "space_group": "P-3m1", "property": "point defect", "of": {"defect": "interstitial H"}, "method": {"name": "HSE06 supercell at one k-point, with the atoms held where r²SCAN left them after a search in PBEsol, and corrected for its size", "program": "VASP 6.6.1, with our DFT code for the band gap and the permittivities, and pydefect 0.10.1 for the correction", "known_error": "Hydrogen's levels were 0.09 eV from measured ones on average in eight semiconductors."}, "notes": ["Charges from +1 to −1 were calculated, in a supercell of 54 atoms whose images lie 11.9 Å apart. There, at one mean-value k-point, away from Γ, VASP relaxed eleven defect structures with PBEsol, and then, with r²SCAN, the best at each charge that the defect held. A relaxation stops, often at its first step in the second functional, once it is predicted to gain under 4 meV more in the first or 8 meV in the second, and that gain is counted. One that runs out of steps may have up to 50 meV left. The size correction (after Kumagai and Oba) uses a static permittivity of 8.8 to 13.1 by axis.", "Only its likeliest places were calculated, so a lower one may have been missed. Only the nearest neighbours are listed, so longer bonds may be left out.", "The remaining notes are on the crystal's structure and ground state.", "The gap in r²SCAN is typically 20 to 30% too narrow, by our tests."], "caution": "Some of these results are doubtful; see the notes after them.", "structure": {"cell": {"a": 4.046, "c": 9.678}, "sites": [["Rb", "1a", 0, 0, 0], ["Na", "1b", 0, 0, 0.5], ["Zn", "2d", "1/3", "2/3", 0.2854], ["P", "2d", "1/3", "2/3", 0.7206]], "relaxed_in": "r²SCAN", "starting_structure": "a calculated one from the Open Quantum Materials Database"}, "values": {"host_band_gap_eV": 1.61, "stable_charges": null, "transition_levels": [{"charges": "+1/-1", "above_valence_band_eV": null, "below_conduction_band_eV": null}]}, "ground_state": {"method": "r²SCAN", "program": "our DFT code", "energy_above_hull_meV_per_atom": 0, "magnetic_order": "none"}, "notes_on_the_results": {"notes": ["VASP then ran HSE06 on two of the defect's structures and on the perfect cell, with the atoms held. Those are the states that were stable in r²SCAN or might become so, and the hybrid hasn't tested any other charge. The valence-band top is the perfect cell's highest level, moved by r²SCAN's step from its k-point to the true top, and the gap of 1.6 eV is HSE06's by our DFT code.", "As the Fermi level rises through the gap, the defect's charge seems to go from +1 to −1. (+1/−1) isn't settled: at a charge of 0, the search for a trapped hole found only one that has at most a quarter of its orbital on any one atom, and whose depth this method can't give. Whatever that state's energy, the charges +1 and −1 cross 0.81 eV above the valence-band top and 0.81 eV below the conduction-band bottom, so the acceptor level is at least that deep. The charge of +1 may not be stable at all, since the state at a charge of 0 may lie lower.", "Counting from the valence-band top, the study from r²SCAN's energies, in the same gap, has (+1/−1) unsettled at 0.72 eV.", "At a charge of +1, it has 1 P at 1.44 Å. At a charge of −1, it has 1 Zn at 1.62 Å."]}, "run_times": {"this_property": ["Our DFT code, r²SCAN single point (6 atoms, 72 k-points): 6 s on 4 vCPUs (Intel Xeon).", "Our DFT code, HSE06 single point with band energies (6 atoms, 144 k-points, bands at 4 k-points): 75 s on 16 vCPUs (Intel Xeon).", "Our DFT code, r²SCAN single point with band energies (6 atoms, 144 k-points, bands at 4 k-points): 6 s on 4 vCPUs (Intel Xeon).", "Our DFT code, r²SCAN DFPT Γ-point phonons, permittivity and Born charges with their ground state (6 atoms, 243 k-points, 576-point k-mesh for the density and further k-points of its own for the field's response): 56 s on 16 vCPUs (Intel Xeon).", "pydefect, finite-size charge corrections, 19 runs: 1 to 5 s each on 4 vCPUs (AMD EPYC), summing to 45 s.", "Its runs, timed or not, include those on the perfect crystal, and the semilocal search for the defect's structures."]}}